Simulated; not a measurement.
{"formula": "CeGdO2I2", "space_group": "P4mm", "property": "altermagnetism and spin splitting", "method": {"name": "r²SCAN+rVV10", "program": "dft", "known_error": "Its classing of a given order agreed with a second analysis for all 137 antiferromagnets in our tests, so it is as sure as the calculated order and structure."}, "notes": ["These values belong to the calculated collinear order, which may well not be the real one, and another order would have others.", "The values leave out spin–orbit coupling.", "The remaining notes are on the crystal's structure and ground state.", "r²SCAN leaves the 4f electron of trivalent Ce at the Fermi level, which can make an insulator a metal. A partly filled 4f shell has several states in r²SCAN, and a calculation can end in one that is up to 0.1 eV per atom above the lowest.", "Beside the open 4f shell of trivalent Ce, Eu or Yb, the gap in r²SCAN+rVV10 usually opens at the 4f levels, and was 4 to 8 times too narrow in our tests on five oxides.", "r²SCAN+rVV10 can choose the wrong magnetic order, or give one to a crystal that really has none."], "values": {"is_altermagnet": false, "largest_spin_moment_within_a_sphere_μB": 6.86}, "structure": {"cell": {"a": 4.034, "c": 9.175}, "sites": [["Ce", "1a", 0, 0, 0], ["Gd", "1b", 0.5, 0.5, 0.25], ["O", "2c", 0.5, 0, 0.1309], ["I", "1a", 0, 0, 0.4524], ["I", "1b", 0.5, 0.5, 0.7948]], "relaxed_in": "r²SCAN+rVV10", "starting_structure": "a calculated one from the Open Quantum Materials Database"}, "ground_state": {"method": "r²SCAN+rVV10", "program": "dft", "energy_above_hull_meV_per_atom": 8, "magnetic_order": "antiferromagnetic"}, "notes_on_the_results": {"notes": ["In the calculated order, spins are opposed in half of the Ce–Gd pairs at 3.66 Å and in half of the Ce–Ce pairs at 4.03 Å. The real crystal's pattern can be another.", "It isn't an altermagnet, since a translation takes one spin's atoms to the other's, which makes the two spins' bands the same at every k-point. None of the orders that were searched is one."]}}